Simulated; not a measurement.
{"formula": "Ca3NiPd2Pt6", "space_group": "R-3m", "property": "magnetic ground state among collinear orders", "method": {"name": "r²SCAN", "program": "dft", "known_error": "On metals of V to Ni other than oxides and halides in our tests, it told rightly whether a magnet has a net moment or is an antiferromagnet in 82 of 96, made strong magnets' net moments 14% too large on average, and gave moments to 13 of 22 that have no magnetic order. Its competing phases and elements may have used any of our builds. Put on one zero, their energies agreed within 0.13 meV per atom in nine of ten, but about one magnetic run in fifty ended in another state."}, "notes": ["The moments are spins alone, and a site's is that within a sphere whose radius is about 0.4 of its atom's shortest bond.", "The values with spin–orbit coupling rest on a further run, with no atom moved and the spins started along c. All the others leave it out.", "Plain r²SCAN's moments in the antiferromagnetic metals that we tested were about right where the measured ones are large, but 1 to 2 μB too high where those are about 2 μB or less. Plain r²SCAN also gives moments, small or large, to many metals that have no magnetic order."], "caution": "Some of these results are doubtful; see the notes after them.", "values": {"magnetic_order": "antiferromagnetic", "kind_of_order_is_decided_in_this_method": true, "net_moment_μB_per_formula_unit": 0.0, "site_moments_μB": {"Ni": [0.66, -0.66], "Pt": [0.04, -0.04]}, "with_spin_orbit": {"sizes_of_spin_moments_μB": {"Ni": 0.56}}, "without_it_on_the_same_k_points": {"sizes_of_spin_moments_μB": {"Ni": 0.68}}, "list_of_orders": [{"order": "the ground state's order (spins opposed in 2/3 of the Ni–Ni pairs at 5.35 Å and 1/3 at 9.18 Å)", "energy_meV_per_magnetic_atom": -12.8}, {"order": "spins opposed in 2/3 of the Ni–Ni pairs at 5.35 Å and 2/3 at 9.18 Å", "energy_meV_per_magnetic_atom": -8.5}, {"order": "spins opposed in none of the Ni–Ni pairs at 5.35 Å and all at 9.18 Å", "energy_meV_per_magnetic_atom": -5.1}, {"order": "parallel spins", "energy_meV_per_magnetic_atom": 0}]}, "structure": {"cell": {"a": 5.36, "c": 25.833}, "sites": [["Ca", "3a", 0, 0, 0], ["Ca", "6c", 0, 0, 0.1413], ["Ni", "3b", 0, 0, 0.5], ["Pd", "6c", 0, 0, 0.3323], ["Pt", "18h", 0.1663, 0.8337, 0.2456]], "relaxed_in": "r²SCAN", "starting_structure": "a calculated one from the Open Quantum Materials Database"}, "ground_state": {"method": "r²SCAN", "program": "dft", "energy_above_hull_meV_per_atom": 20}, "notes_on_the_results": {"notes": ["By their coarse meshes of k-points, the list's energies can be several meV off.", "Spins are opposed in 2/3 of the Ni–Ni pairs at 5.36 Å. The spins form alternating (101) layers, 4.6 Å apart.", "This is the lowest state found from five collinear starts. The list's distances and energies, per Ni, are from rougher runs with fewer k-points, on the structure relaxed from parallel spins. With the two compared states relaxed and with the full k-points, this state lies 10.4 meV per Ni below parallel spins. The list leaves out the state without moments, which lies at +35."]}}